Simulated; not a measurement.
{"property": "adsorption energy", "adsorbate": "Ti(C5Me5)(OMe)3", "adsorbate_name": "trimethoxo(pentamethylcyclopentadienyl)titanium", "adsorbate_formula": "C13H24O3Ti", "surface": "bare Cu(111)", "series": ["Adsorption of compounds of Ti on bare Cu(111), changing the ligands", "Adsorption of Ti(C5Me5)(OMe)3 on the metals, nitrides and oxides that meet in selective deposition, changing the surface"], "definition": "The energy of the slab with one adsorbate, less those of the relaxed clean slab and the free adsorbate, so that a negative one means binding. It has no zero-point, thermal or spin–orbit term.", "method": "Plane-wave PAW DFT, with a dipole correction and Gaussian smearing of 0.2 eV, extrapolated to none. r²SCAN+rVV10 relaxed the slabs at a cutoff of 570 eV with a shifted 2×2 mesh, and their energies are single points with a shifted 3×3 mesh. rev-vdW-DF2 and vdW-DF2 each relaxed the lowest structure and its references again, with no search of its own (so a looser form may be lower in it) and with the slab scaled to its own lattice, at 510 eV (570 for vdW-DF2). The free adsorbate is in a box, at Γ with 0.01 eV of smearing, relaxed from a conformer that the learned potential OrbMol chose. The DFT code's cutoffs are the middle of a smooth edge, and its single points have its search for lower electronic states. The slab's runs have no spin, and that with the adsorbate was tested for a magnetic state.", "slab": "The slab was cut from the bulk crystal, with 4 atomic layers. The lowest 2 are held at the bulk's places. Its pattern was then repeated in a wider cell. Its cell has 108 Cu, and one adsorbate on one side, which is 0.67 per nm².", "search": "The learned potential PET-MAD with D3 and another learned potential proposed poses from 240 starts and 48 further moves. DFT took a few steps in 14 trials, and went on to relax 4. The search was for the whole molecule, and didn't look for its reactions, whose products may lie much lower. A further search with PET-MAD, from 80 more starts, let the molecule's ligands slip on its metal, and DFT's trials include its best whole poses. Starts were put in contact, so a barrier may lie between the gas and a structure here.", "known_errors": "Against 16 measured energies of NH₃ and small organic molecules on Cu, Ag, Au and Pt, r²SCAN+rVV10 failed our check. It missed them by 0.22 eV on average (31% of their mean), always binding too strongly, and changes between like cases by 0.22 eV (42%). The other methods' errors in the energies were 11% in rev-vdW-DF2, 34% in vdW-DF2 and 55% in RPBE (4 cases). None of those adsorbates had Ti. Against the RPA on its own structures, on Cu, Ru, Mo and TiN, r²SCAN+rVV10 bound molecules more strongly by 0.42 eV on average (44%, in 38 cases), and atoms and radicals by 0.45 eV (12%, in 17). rev-vdW-DF2 did so by 21% and 13%. In 70 random cases, two searches that were at least as thorough as this one differed by over 0.05 eV in five (by up to 1.2 eV, or about 50%), and in a sixth only one of them found a minimum with the molecule whole. So a lower structure is missed in a few per cent or more. In 25 cases, 1.3 to 2 times the area moved the energy by 0.02 eV on average (1%), and 0.19 at most. On ten metallic faces two more held layers moved CO's and O's energies by 0.06 eV on average (2%), and by 0.13 at most.", "adsorption_energy_eV": {"r²SCAN+rVV10": -1.53, "rev-vdW-DF2": -1.05, "vdW-DF2": -0.8}, "agreement": "The 3 functionals agree on the sign. They span 0.73 eV, or 48% of r²SCAN+rVV10's value.", "log10_of_the_desorption_rate_per_s": {"about": "Only an estimate, which takes the binding energy for the barrier. Its prefactor of 1e16 per second is assumed, and could be off by two or three powers of ten. Each 0.1 eV of error in the energy is about another, and r²SCAN+rVV10 mostly binds too strongly, so the true rate is probably higher, and may lie outside the range. A reaction may come first.", "150 °C": {"r²SCAN+rVV10": -2, "range_over_the_functionals": [-2, 6]}, "300 °C": {"r²SCAN+rVV10": 3, "range_over_the_functionals": [3, 9]}}, "in_r²SCAN+rVV10": {"geometry": {"about": "A bond here is a distance within 0.4 Å of the sum of two covalent radii, or 0.3 Å with H.", "binding": "2 of its O are each bonded to 1 Cu of the surface.", "bonds_to_the_surface": {"adsorbate O (which had bonds to 1 C and 1 Ti) to surface Cu": {"ang": [2.17, 2.18], "bond_index_ICOBI": [0.11, 0.11]}}, "height_of_its_lowest_O_over_the_outermost_Cu_ang": 2.31, "its_most_changed_bonds_free_and_adsorbed_ang": {"Ti–O": [[1.807, 1.876], [1.83, 1.875], [1.854, 1.841]], "C–O": [[1.39, 1.425], [1.397, 1.425], [1.41, 1.414]], "Ti–C": [[2.363, 2.391], [2.409, 2.386], [2.375, 2.395], [2.39, 2.387]]}, "largest_move_in_the_slab_but_for_H_ang": {"Cu": 0.15}, "shortest_distance_to_its_periodic_images_ang": 5.24}, "parts_of_the_energy_eV": {"straining_the_slab": 0.13, "straining_the_adsorbate": 0.28, "between_its_periodic_images_without_the_slab": -0.01, "joining_the_two_in_those_shapes": -1.93}, "rVV10's_term_within_the_whole_eV": -0.98, "bader_charges_e": {"net_on_the_adsorbate's_atoms": -0.07, "at_its_closest_bonds_before_and_after": {"adsorbate O (which had bonds to 1 C and 1 Ti)": [-1.17, -1.16], "surface Cu": [-0.03, 0.15]}}, "dipole_of_the_free_adsorbate_debye": 1.34, "work_function_clean_and_covered_eV": [4.94, 3.62], "d_band_centre_of_the_clean_site_from_the_fermi_level_eV": {"Cu": -2.6}, "other_relaxed_structures": [{"binding": "2 of its O are each bonded to 1 Cu of the surface.", "closest_bonds": ["adsorbate O (which had bonds to 1 C and 1 Ti) to surface Cu, 2.14 Å", "adsorbate O (which had bonds to 1 C and 1 Ti) to surface Cu, 2.14 Å"], "energy_from_the_same_zero_eV": -1.43}, {"binding": "No atom of it is within bonding distance of the surface, and it has no ordinary hydrogen bond.", "energy_from_the_same_zero_eV": -1.23}], "structure": {"about": "In Å, from the slab's nearest atom, with z along the outward normal.", "cell_ang": [[13.081, 0.0, 0.0], [-6.541, 11.329, 0.0], [0.0, 0.0, 30.0]], "adsorbate": ["Ti -1.21 -0.46 3.27", "C 0.22 0.18 6.29", "C -0.92 0.56 5.40", "C -2.19 -0.09 5.41", "C -2.54 -1.23 6.31", "C -3.02 0.55 4.46", "C -4.46 0.28 4.15", "C -2.26 1.60 3.87", "C -2.80 2.63 2.94", "C -0.96 1.60 4.45", "C 0.10 2.60 4.12", "H -0.02 0.41 7.34", "H 1.13 0.72 6.04", "H 0.43 -0.89 6.23", "H -1.81 -2.04 6.22", "H -3.53 -1.63 6.09", "H -2.55 -0.90 7.35", "H -4.64 0.25 3.08", "H -5.09 1.08 4.56", "H -4.80 -0.66 4.58", "H -3.58 2.23 2.28", "H -3.25 3.45 3.50", "H -2.02 3.06 2.30", "H -0.18 3.59 4.50", "H 0.23 2.71 3.04", "H 1.06 2.34 4.55", "C -3.27 -2.41 2.68", "O -2.43 -1.37 2.17", "H -4.30 -2.26 2.34", "H -3.25 -2.41 3.78", "H -2.92 -3.38 2.32", "C 1.56 0.05 2.66", "O 0.23 0.01 2.16", "H 2.05 0.98 2.34", "H 2.13 -0.80 2.27", "H 1.56 0.01 3.76", "C 0.06 -2.98 3.35", "O -0.47 -1.92 4.12", "H -0.46 -3.91 3.59", "H 1.13 -3.11 3.58", "H -0.03 -2.82 2.27"], "nearest_atoms_of_the_slab": ["Cu 0.00 0.00 0.00", "Cu -2.24 -1.28 0.00", "Cu -0.01 -2.57 -0.16", "Cu 2.18 -1.30 -0.19", "Cu 2.19 1.26 -0.19", "Cu -4.42 -2.55 -0.19", "Cu -2.20 3.77 -0.17", "Cu -4.39 2.50 -0.17", "Cu -2.20 -3.83 -0.18", "Cu -2.21 1.25 -0.18", "Cu -0.01 2.52 -0.16", "Cu -4.41 -0.01 -0.16", "Cu -0.02 -5.07 -0.15", "Cu -4.39 -5.06 -0.16", "Cu 4.35 -0.02 -0.16", "Cu 2.17 -3.81 -0.15", "Cu -6.57 -1.28 -0.14", "Cu -6.57 -3.80 -0.15", "Cu 4.35 2.50 -0.15", "Cu 4.34 -2.54 -0.14", "Cu -0.02 5.02 -0.14", "Cu 2.16 3.76 -0.14", "Cu -4.38 5.01 -0.15", "Cu -6.57 1.24 -0.14"]}}, "as_the_other_functionals_relaxed_it": {"rev-vdW-DF2": {"lattice_longer_by_percent": 1.3, "bond_from_its_O_to_Cu_ang": 2.28}, "vdW-DF2": {"lattice_longer_by_percent": 5.4, "binding": "No atom of it is within bonding distance of the surface, and it has no ordinary hydrogen bond.", "distance_from_its_O_to_Cu_ang": 2.74}}, "orbital_levels_from_the_vacuum_eV": {"about": "An empty level within 1.2 eV of the vacuum is left out.", "r²SCAN+rVV10": {"free_adsorbate": {"highest_filled": -5.27, "lowest_empty": -1.45}}}, "runs_below": "They are those on the slab with its adsorbate, and any that ran out of memory. The references' had like inputs, and are left out with their warnings. The first steps were stopped after six on purpose, which the DFT code can call a failure.", "run_times": ["relaxations with a learned potential, and not DFT (149 atoms): 68 s on one shared H100.", "search for poses with the learned potential PET-MAD-S 1.6.0 and D3, 2 runs (149 atoms): 2,424 to 3,073 s each on 16 vCPUs (AMD EPYC, Intel Xeon).", "run in the DFT code that needed more memory, 10 runs: 186 to 407 s each on 8 vCPUs (AMD EPYC, Intel Xeon).", "r²SCAN+rVV10 first steps from several poses in the DFT code, 4 runs (149 atoms): 1,445 to 2,536 s each on 16 vCPUs (AMD EPYC, Intel Xeon).", "r²SCAN+rVV10 relaxation, 4 runs (149 atoms): 539 to 2,641 s each on 16 vCPUs (AMD EPYC).", "r²SCAN+rVV10 single point (149 atoms): 3,195 s on 32 vCPUs (Intel Xeon).", "r²SCAN+rVV10 single point, 2 runs (149 atoms): 629 to 884 s each on 16 vCPUs (AMD EPYC).", "rev-vdW-DF2 relaxation (149 atoms): 548 s on 16 vCPUs (AMD EPYC).", "rev-vdW-DF2 single point (149 atoms): 72 s on 32 vCPUs (AMD EPYC).", "vdW-DF2 relaxation (149 atoms): 832 s on 16 vCPUs (AMD EPYC).", "vdW-DF2 single point (149 atoms): 120 s on 32 vCPUs (AMD EPYC)."]}